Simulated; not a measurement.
{"material": "amorphous Hf₆₇Al₂₂Ti₁₁ oxide", "family": "amorphous high-κ oxides", "design": {"base": "Hf", "second": "Al", "second_percent": 22, "third": "Ti", "third_percent": 11, "fourth": null, "fourth_percent": 0, "nitrogen": 0}, "nominal_atomic_percent": {"Al": 7.61, "Hf": 23.18, "O": 65.4, "Ti": 3.81}, "method": "One cell of this glass, which learned potentials quenched from the melt and DFT then relaxed. One cell's values scatter about the glass's. Springs kept the hot anions from pairing. So fast a quench leaves more disorder than a real glass has, and the composition may really crystallise or unmix. VASP then calculated the cells in r²SCAN+rVV10 at one k-point, without spin. A learned potential proposes how the ions follow a strain or a field, and directions in which it slides are pinned. That can leave one cell's modulus a fifth too high. The moduli are Voigt's averages, an upper bound. Neighbours are counted within 1.32 times the cation's usual distance to its three nearest anions, and their means are over the cations. The mean bond length averages each kind of bond's median. The formation energy is from the elements' crystals and molecules, with no correction. The electrons' responses are plain r²SCAN's. The spectrum is of independent electrons on a finer mesh, with the empty bands raised by HSE06's shift. Tauc's line is fitted where α is 30,000 to 200,000 per cm, and no gap is given where it ends well below the cells' lowest transitions. The index is at 633 nm, from ε∞ in a finite field, with that spectrum's dispersion.", "check_against_measurements": {"summary": "Against measurements on dense films and bulk glasses of oxides and oxynitrides, this method's mean error, and its root-mean-square error in a change, were: density 1% low and 5% (45 cases); Young's modulus 18% low and 21% (29 cases); index 1% high and 3% (34 cases); dielectric constant κ 3% low and 37% (76 cases); Tauc gap 13% low and 23% (31 cases, and 1 with no value). Over amorphous materials of all sorts, they were 1% high and 2% for 50 bond lengths, and 1% high and 13% for 53 coordination numbers. No formation energy or thermal conductivity was compared.", "properties": {"density": {"bar": "met", "least_change_taken_as_resolved": "12%"}, "Young's modulus": {"bar": "missed, with an error in a change of 21% (23% among films), against a bar of 11% and 64% for predicting no change", "least_change_taken_as_resolved": "26%"}, "refractive index": {"bar": "missed, with an error in a change of 4.1% among films, against a bar of 3.5% and 19% for predicting no change", "least_change_taken_as_resolved": "7%"}, "dielectric constant κ": {"bar": "missed, with an error in a change of 37% (45% among films), against a bar of 15% and 90% for predicting no change", "least_change_taken_as_resolved": "57%"}, "Tauc gap": {"bar": "missed, with an error in a change of 23%, against a bar of 9% and 39% for predicting no change", "least_change_taken_as_resolved": "26%"}, "mean bond length": {"bar": "missed, with an error in a change of 2.7% among films, against a bar of 2% and 22% for predicting no change", "least_change_taken_as_resolved": "4%"}, "mean coordination number": {"bar": "missed, with an error in a change of 13% (15% among films), against a bar of 10% and 69% for predicting no change", "least_change_taken_as_resolved": "17%"}}}, "atoms_in_the_cell": {"Al": 8, "Hf": 24, "O": 68, "Ti": 4}, "density_g_per_cm3": 7.522, "youngs_modulus_gpa": 120.937, "mean_coordination": 6.111, "mean_bond_length_angstrom": 2.047, "formation_energy_ev_per_atom": -3.543, "bulk_modulus_gpa": 107.006, "shear_modulus_gpa": 46.102, "failures": [], "structure_from_the_learned_potential": {"cubic_cell_side_angstrom": 10.955, "positions_angstrom": {"Al": [[0.229, 6.992, 2.327], [1.892, 5.362, 9.43], [2.263, 2.254, 8.767], [5.978, 0.29, 7.463], [8.588, 0.972, 7.854], [2.215, 2.141, 5.719], [10.142, 9.955, 6.398], [7.789, 8.604, 7.914]], "Hf": [[5.036, 10.552, 10.714], [1.345, 10.018, 4.327], [3.446, 5.889, 3.508], [3.2, 8.542, 1.451], [7.142, 5.018, 4.663], [5.808, 5.561, 1.577], [10.835, 10.594, 9.542], [8.281, 0.993, 0.623], [9.203, 4.524, 1.622], [4.439, 10.742, 4.053], [0.032, 4.513, 4.559], [9.845, 9.833, 2.212], [1.491, 0.828, 0.966], [7.481, 8.001, 0.186], [1.677, 4.027, 1.515], [5.052, 7.47, 9.03], [1.986, 8.312, 9.458], [10.4, 3.083, 9.706], [9.681, 1.73, 4.328], [1.958, 7.381, 6.422], [9.781, 7.57, 4.93], [10.226, 6.849, 10.393], [4.513, 2.346, 1.522], [3.208, 10.387, 7.2]], "O": [[6.235, 3.491, 5.612], [8.561, 6.135, 0.524], [4.673, 10.798, 8.605], [2.513, 2.247, 2.102], [5.555, 4.561, 8.136], [7.826, 6.905, 4.9], [3.396, 8.278, 7.853], [4.267, 6.841, 1.813], [0.57, 2.68, 5.283], [10.515, 10.924, 4.979], [1.406, 6.723, 10.612], [1.391, 6.645, 8.175], [4.191, 4.277, 2.384], [8.536, 1.406, 5.979], [6.308, 7.772, 7.597], [2.826, 9.208, 5.589], [0.071, 8.52, 3.485], [8.854, 0.856, 2.66], [5.705, 9.22, 4.24], [6.235, 9.036, 9.966], [8.159, 9.822, 0.912], [4.897, 0.181, 6.076], [1.083, 1.296, 9.736], [3.552, 0.99, 0.247], [0.432, 8.788, 5.943], [3.962, 2.791, 8.853], [1.995, 7.126, 2.577], [6.849, 7.398, 2.036], [0.608, 0.094, 2.681], [8.953, 3.661, 4.963], [10.146, 0.065, 7.707], [1.638, 10.04, 8.435], [2.59, 0.692, 4.79], [3.141, 6.299, 5.393], [10.875, 8.619, 9.528], [5.523, 3.842, 0.304], [0.23, 6.224, 5.671], [7.943, 5.029, 6.672], [10.313, 3.357, 2.96], [1.294, 3.727, 8.77], [3.526, 3.269, 6.069], [5.948, 6.456, 10.615], [4.858, 9.695, 1.513], [8.849, 3.003, 0.345], [5.114, 1.323, 3.058], [8.543, 7.824, 9.399], [10.278, 4.993, 9.687], [5.565, 6.001, 3.871], [9.199, 2.755, 8.066], [0.105, 5.44, 1.303], [3.796, 8.545, 10.385], [6.559, 1.96, 7.656], [2.909, 9.771, 3.04], [7.482, 10.424, 7.803], [2.279, 1.301, 7.292], [7.424, 4.569, 2.634], [1.744, 4.672, 3.517], [1.786, 9.738, 0.346], [9.969, 6.075, 3.425], [8.978, 8.645, 6.564], [0.5, 2.75, 0.589], [8.979, 0.851, 9.666], [6.276, 1.074, 0.393], [10.251, 8.05, 1.181], [2.794, 4.32, 10.835], [3.652, 5.888, 9.151], [8.562, 8.962, 3.648], [10.4, 0.102, 0.549]], "Ti": [[6.934, 8.071, 3.724], [5.045, 3.204, 7.054], [8.009, 3.302, 6.707], [4.578, 4.331, 9.716]]}}, "structure_relaxed_by_dft": {"cubic_cell_side_angstrom": 10.846, "positions_angstrom": {"Al": [[0.133, 6.922, 2.393], [1.71, 5.245, 9.442], [2.551, 2.042, 9.063], [5.894, 0.368, 7.218], [8.553, 0.977, 7.814], [2.255, 2.175, 5.884], [10.078, 9.794, 6.482], [7.644, 8.598, 7.904]], "Hf": [[4.875, 10.421, 10.448], [1.203, 9.897, 4.305], [3.403, 5.852, 3.529], [3.007, 8.44, 1.363], [7.388, 5.001, 4.399], [5.708, 5.499, 1.594], [10.718, 10.398, 9.528], [8.09, 0.971, 0.589], [9.15, 4.403, 1.555], [4.261, 10.612, 3.839], [10.732, 4.433, 4.665], [9.5, 9.7, 2.293], [1.364, 0.75, 1.052], [7.356, 7.862, 0.166], [1.629, 3.908, 1.729], [5.0, 7.307, 8.796], [1.99, 8.163, 9.233], [10.504, 2.949, 9.591], [9.74, 1.589, 4.094], [2.015, 7.242, 6.284], [9.585, 7.45, 5.013], [10.151, 6.792, 10.307], [4.449, 2.324, 1.42], [3.161, 10.292, 6.963]], "O": [[6.542, 3.997, 5.879], [8.493, 5.939, 0.395], [4.629, 10.714, 8.379], [2.52, 2.086, 2.129], [5.468, 4.974, 8.187], [7.618, 6.85, 5.064], [3.419, 8.189, 7.659], [4.209, 6.878, 1.858], [0.595, 2.674, 5.402], [10.193, 10.642, 4.963], [1.415, 6.806, 10.636], [1.346, 6.524, 8.046], [4.07, 4.231, 2.39], [8.587, 1.499, 5.983], [6.247, 7.731, 7.401], [2.814, 9.02, 5.304], [10.755, 8.415, 3.484], [8.58, 0.827, 2.63], [5.359, 8.976, 3.969], [6.179, 8.954, 9.772], [7.92, 9.691, 0.953], [4.893, 0.066, 5.819], [0.987, 1.221, 9.675], [3.368, 1.199, 10.688], [0.467, 8.69, 5.952], [4.127, 2.959, 8.786], [1.909, 7.131, 2.674], [6.89, 7.23, 2.033], [0.325, 0.356, 2.863], [8.703, 3.341, 4.465], [10.132, 0.133, 7.671], [1.64, 9.909, 8.273], [2.465, 0.611, 4.997], [3.351, 6.154, 5.444], [10.749, 8.448, 9.291], [5.47, 3.823, 0.341], [0.419, 6.27, 5.373], [9.117, 4.89, 6.109], [10.49, 3.284, 2.896], [1.497, 3.507, 8.763], [3.713, 3.209, 6.02], [5.808, 6.407, 10.536], [4.554, 9.792, 1.461], [8.819, 2.894, 0.283], [5.057, 1.34, 2.986], [8.432, 7.723, 9.312], [10.631, 4.931, 9.681], [5.623, 5.904, 3.762], [9.078, 2.756, 8.107], [0.118, 5.406, 1.398], [3.761, 8.495, 10.229], [6.411, 2.05, 7.454], [2.54, 9.926, 2.765], [7.399, 10.403, 7.62], [2.481, 1.335, 7.424], [7.321, 4.422, 2.424], [1.723, 4.661, 3.639], [1.633, 9.681, 0.211], [9.591, 5.919, 3.449], [8.922, 8.5, 6.659], [0.515, 2.666, 0.63], [8.807, 0.651, 9.589], [6.081, 1.069, 0.325], [10.014, 7.948, 1.197], [2.735, 4.303, 0.034], [3.426, 5.952, 9.182], [8.298, 8.806, 3.729], [10.204, 0.044, 0.643]], "Ti": [[6.68, 7.858, 3.744], [5.119, 3.458, 7.115], [8.24, 3.267, 6.468], [4.484, 4.492, 9.737]]}}, "run_times": ["melt and quench on the learned potential PET-MAD-S 1.6 (with VASP's single points, to correct its pressure), 6 runs (101 to 104 atoms): 5,218 to 8,791 s each on 4 vCPUs (AMD EPYC).", "r²SCAN+rVV10 relaxation in VASP, 6 runs (101 to 104 atoms): 332 to 3,915 s each on 16 vCPUs (AMD EPYC).", "r²SCAN response to a field in VASP, 4 runs (101 to 104 atoms): 805 to 1,713 s each on 16 vCPUs (AMD EPYC, Intel Xeon).", "r²SCAN+rVV10 force constants in VASP, 4 runs (101 to 104 atoms): 644 to 1,142 s each on 16 vCPUs (AMD EPYC).", "r²SCAN+rVV10 elastic constants in VASP, 6 runs (101 to 104 atoms): 1,234 to 1,536 s each on 16 vCPUs (AMD EPYC, Intel Xeon).", "HSE06 levels in VASP, 4 runs (101 to 104 atoms): 154 to 357 s each on 16 vCPUs (AMD EPYC, Intel Xeon).", "r²SCAN optical spectrum in VASP, 4 runs (101 to 104 atoms): 533 to 831 s each on 16 vCPUs (AMD EPYC, Intel Xeon)."]}